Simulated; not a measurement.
{"formula": "ScIr3", "space_group": "Pm-3m", "property": "shifts of the vibrations at Γ with pressure", "method": {"name": "harmonic modes at Γ, from force constants by perturbation theory in r²SCAN, in cells with 2% less and more volume, with the shape and atoms relaxed", "program": "The DFT code, with our own scripts for the modes and their slopes", "known_error": "In our only test on a metal, Sb, the slope was nearly twice the measured one, while in 14 insulators without moments, half of 62 measured slopes, all under 10 cm⁻¹ per GPa, were met within 0.4."}, "notes": ["A Grüneisen parameter is −d ln ν/d ln V, and a slope is that times the frequency over the bulk modulus, both at zero pressure and 0 K.", "In our tests, two codes' Grüneisen parameters differed by up to 0.15 for lines above 170 cm⁻¹, and mostly by up to 0.4 for those from 90 to 150, and none under 90 was compared. For a line near 90 cm⁻¹ that pressure softens fast, they were −5.9 and −4.4.", "In our tests on 20 non-magnetic metals in r²SCAN, 1.5 times the k-points along each axis changed the highest line's Grüneisen parameter by 3% or less in 18, and by 10 and 14% in the other two.", "The k-points can move a metal's low modes far: in our tests a denser mesh raised one by half in one metal, and made a large imaginary one real in another.", "The values leave out spin–orbit coupling."], "caution": "Some of these results are doubtful; see the notes after them.", "structure": {"cell": {"a": 3.918}, "sites": [["Sc", "1a", 0, 0, 0], ["Ir", "3c", 0, 0.5, 0.5]], "relaxed_in": "r²SCAN", "starting_structure": "a calculated one from the Materials Project"}, "values": {"highest_mode_slope_cm-1_per_GPa": 2.2, "highest_mode_gruneisen_parameter": 2.22, "least_gruneisen_parameter_of_modes_from_50_cm-1": 2.22, "modes": [{"frequency_cm-1": 122, "symmetry": "T1u", "allowed_in": "infrared", "gruneisen_parameter": 3.9, "slope_cm-1_per_GPa": 1.8, "kinetic_energy_and_motion": "Ir 92%"}, {"frequency_cm-1": 126, "symmetry": "T2u", "allowed_in": "neither Raman nor infrared", "gruneisen_parameter": 2.3, "slope_cm-1_per_GPa": 1.1, "kinetic_energy_and_motion": "Ir 100%"}, {"frequency_cm-1": 259, "symmetry": "T1u", "allowed_in": "infrared", "gruneisen_parameter": 2.22, "slope_cm-1_per_GPa": 2.2, "kinetic_energy_and_motion": "Sc 85%, Ir 15%"}], "bulk_modulus_GPa": 264}, "ground_state": {"method": "r²SCAN", "program": "dft", "energy_above_hull_meV_per_atom": 6, "magnetic_order": "none"}, "notes_on_the_results": {"notes": ["If it's really a metal, free electrons largely hide the infrared lines.", "A separate calculation of its harmonic spectrum, by frozen waves, found no imaginary mode at its own wavevectors."]}, "run_times": {"this_property": ["r²SCAN relaxation in a fixed cell, 3 runs (4 atoms, 3,456 k-points, 1 step): 9 s each on 4 vCPUs (AMD EPYC), summing to 27 s.", "r²SCAN DFPT Γ-point phonons with their ground state, 3 runs (4 atoms, 3,456 k-points): 2.4 to 2.7 min each on 16 vCPUs (AMD EPYC), summing to 7.5 min.", "Together these used 2.0 vCPU-hours."]}}